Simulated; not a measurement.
{"formula": "CuZn2GaSe4", "space_group": "I-42m", "property": "point defect", "of": {"defect": "Zn vacancy"}, "method": {"name": "HSE06 supercell at one k-point, with the atoms held where r²SCAN left them after a search in PBEsol, and corrected for its size", "program": "VASP 6.6.1, with our DFT code for the band gap and the permittivities, and pydefect 0.10.1 for the correction", "known_error": "This sort of defect wasn't checked systematically, but donors' levels deeper than 0.1 eV were 0.3 eV from measured ones on average, and anion vacancies' 0.5 eV."}, "notes": ["Charges from +4 to −2 were calculated, in a supercell of 48 atoms whose images lie 10.5 Å apart. There, at one mean-value k-point, away from Γ, VASP relaxed 18 defect structures with PBEsol, and then, with r²SCAN, the best at each charge that the defect held. A relaxation stops, often at its first step in the second functional, once it is predicted to gain under 4 meV more in the first or 8 meV in the second, and that gain is counted. One that runs out of steps may have up to 50 meV left. The size correction (after Kumagai and Oba) uses a static permittivity of 10.3 to 10.5 by axis.", "At a charge of 0 or above, the vacancy's holes can bond the anions around it in many ways. So further starting structures brought those anions together, or moved one towards the empty site. The most promising new structures, if any, were also relaxed in r²SCAN, and count where it finds them clearly lower. A still lower one isn't ruled out.", "The remaining notes are on the crystal's structure and ground state.", "r²SCAN puts Cu's and Ag's filled d levels too high, so such a compound's gap is typically 0.6 to 1.1 eV too narrow, and can close."], "caution": "Some of these results are doubtful; see the notes after them.", "structure": {"cell": {"a": 5.641, "c": 11.197}, "sites": [["Cu", "2a", 0, 0, 0], ["Zn", "4d", 0, 0.5, 0.25], ["Ga", "2b", 0, 0, 0.5], ["Se", "8i", 0.2492, 0.2492, 0.1226]], "relaxed_in": "r²SCAN", "starting_structure": "a calculated one from the Materials Project"}, "values": {"host_band_gap_eV": 1.8, "stable_charges": [0, -1, -2], "further_charges_may_be_stable": true, "transition_levels": [{"charges": "0/-1", "above_valence_band_eV": null, "below_conduction_band_eV": null}, {"charges": "-1/-2", "above_valence_band_eV": null, "below_conduction_band_eV": null}]}, "ground_state": {"method": "r²SCAN", "program": "our DFT code", "energy_above_hull_meV_per_atom": 4, "magnetic_order": "none"}, "notes_on_the_results": {"notes": ["VASP then ran HSE06 on three of the defect's structures and on the perfect cell, with the atoms held. Those are the states that were stable in r²SCAN or might become so, and the hybrid hasn't tested any other charge. The valence-band top is the perfect cell's highest level, moved by r²SCAN's step from its k-point to the true top, and the gap of 1.8 eV is HSE06's by our DFT code.", "A carrier is widely spread in the hybrid. In so small a cell its exchange with itself and the size correction then make its level too deep, so that isn't settled. In our tests such acceptors came out 0.15 to 0.35 eV deeper than measured.", "As the Fermi level rises through the gap, the defect's charge goes from 0 to −1, then −2. (0/−1) isn't settled, and came out 0.20 eV above the valence-band top and 1.60 eV below the conduction-band bottom. (−1/−2) isn't settled, and came out 0.62 eV above the valence-band top and 1.18 eV below the conduction-band bottom. No positive state was found to be stable in the gap.", "Counting from the valence-band top, the study from r²SCAN's energies, in the same gap, has (0/−1) not settled; (−1/−2) at 0.40 eV.", "At a charge of −2, its 4 nearest Se (at first 2.45 Å away) move about 0.15 Å inwards. At a charge of −1, with one unpaired electron and 56% of the atoms' spin on four Se and three Cu, its 4 nearest Se (at first 2.45 Å away) move about 0.1 Å inwards. At a charge of 0, its 4 nearest Se (at first 2.45 Å away) move about 0.15 Å inwards.", "At a charge of 0 and −1 a carrier has a wide orbital, which in so small a cell gains up to 0.12 eV too much by exchange with itself, so it may be bound that much less.", "The study in r²SCAN has these doubts, which the hybrid hasn't tested. With the Fermi level at the valence-band top, Cu on Zn's site and a distant vacancy of Cu together cost 0.8 eV less, so there this vacancy may turn into such a pair."]}, "run_times": {"this_property": ["Our DFT code, r²SCAN single point (8 atoms, 75 k-points): 8 s on 4 vCPUs (Intel Xeon 6975P-C).", "Our DFT code, HSE06 single point (8 atoms, 75 k-points): 33 s on 16 vCPUs (AMD EPYC).", "Our DFT code, r²SCAN single point with band energies (8 atoms, 5×5×5 k-mesh, bands at 4 k-points): 11 s on 4 vCPUs (AMD EPYC).", "Our DFT code, r²SCAN DFPT Γ-point phonons, permittivity and Born charges with their ground state (8 atoms, 147 k-points, 8×8×8 k-mesh for the density and further k-points of its own for the field's response): 67 s on 16 vCPUs (AMD EPYC).", "pydefect, finite-size charge corrections, 20 runs: 2 to 3 s each on 4 vCPUs (AMD EPYC), summing to 41 s.", "Its runs, timed or not, include those on the perfect crystal, and the semilocal search for the defect's structures."]}}